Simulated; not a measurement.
{"formula": "Ba5Re3O15Cl", "space_group": "P6_3cm", "property": "point defect", "of": {"defect": "F on O's site", "site": ["O", "12d", 0.1304, 0.5527, 0.2551]}, "method": {"name": "r²SCAN supercell at one k-point, searched from several starting structures in PBEsol, corrected for its size, and set against HSE06's band edges", "program": "VASP 6.6.1, with our DFT code for the band edges and the permittivity, and pydefect 0.10.1 for the correction"}, "notes": ["The band edges are HSE06's, by our DFT code, 4.1 eV apart. Aligned by the mean electrostatic potential, HSE06's valence-band top lies 0.75 eV below r²SCAN's, and its conduction-band bottom 0.34 eV above r²SCAN's, whose gap is 3.01 eV with the supercell's settings. These values leave out spin–orbit coupling, which narrows the ground state's gap by 0.03 eV. Unless it is said below, a deep level stays put while those edges move, so its depth changes by that edge's shift.", "Only the nearest neighbours are listed, so longer bonds may be left out.", "The remaining notes are on the crystal's structure and ground state.", "The gap in r²SCAN is typically 20 to 30% too narrow, by our tests."], "caution": "Some of these results are doubtful; see the notes after them.", "values": {"stable_charges": null, "transition_levels": null, "formation_energy_with_fermi_level_at_valence_band_top_eV": null, "formation_energy_with_fermi_level_in_mid_gap_eV": null}, "structure": {"cell": {"a": 10.963, "c": 7.811}, "sites": [["Ba", "4b", "1/3", "2/3", 0], ["Ba", "6c", 0.2632, 0, 0.2396], ["Re", "6c", 0.3916, 0, 0.7946], ["O", "6c", 0.2965, 0, 0.6165], ["O", "12d", 0.1304, 0.5527, 0.2551], ["O", "12d", 0.1316, 0.3897, 0.9353], ["Cl", "2a", 0, 0, 0.4565]], "relaxed_in": "r²SCAN", "starting_structure": "a calculated one from the Materials Project"}, "ground_state": {"method": "r²SCAN", "program": "our DFT code", "energy_above_hull_meV_per_atom": 0, "magnetic_order": "none"}, "notes_on_the_results": {"notes": ["Charges from +1 to −1 were calculated, in a supercell of 96 atoms whose images lie 11.0 Å apart. There, at one mean-value k-point, away from Γ, VASP relaxed eleven defect structures with PBEsol, and then, with r²SCAN, the best at each charge that the defect held. A relaxation stops, often at its first step in the second functional, once it is predicted to gain under 4 meV more in the first or 8 meV in the second, and that gain is counted. One that runs out of steps may have up to 50 meV left. The size correction (after Kumagai and Oba) uses a static permittivity of 10.9 to 12.0 by axis. Of three sites it is on the one that is lowest at a charge of +1, by 0.00 and 1.84 eV in PBEsol. Its other charges were started only there, and on another site its levels may differ.", "The defect's levels aren't settled, since at a charge of 0 and −1 a run didn't finish or didn't settle.", "The study goes on without counting those runs of the defect, so none of the numbers below is settled. That leaves no calculated state at a charge of −1, though one there may be stable. It may lie far lower, so any formation energy below may be far too high, and any charge beyond those that were calculated is a guess. As the Fermi level rises through the gap, the defect's charge goes from +1 to 0. (+1/0) lies 2.98 eV above the valence-band top and 1.12 eV below the conduction-band bottom. A missing state could only deepen the donor level.", "At a charge of +1, it has 1 Re at 2.14 Å, 2 O at 2.45 to 2.48 Å and 3 Ba at 2.65 to 2.96 Å, where O had 1 Re at 1.84 Å, 2 O at 2.48 to 2.50 Å and 3 Ba at 2.72 to 2.78 Å. At a charge of 0, with one unpaired electron and 71% of the atoms' spin on one Re, it has 1 Re at 2.20 Å, 2 O at 2.56 to 2.61 Å and 3 Ba at 2.59 to 2.82 Å, where O had 1 Re at 1.84 Å, 2 O at 2.48 to 2.50 Å and 3 Ba at 2.72 to 2.78 Å.", "Formation energy, not settled: −0.21 eV with the Fermi level in mid-gap (−2.26 eV at the valence-band top and 0.72 eV at the conduction-band bottom), under the conditions of growth that favour the defect most, with chemical potentials, counted from the elements at 0 K, of −3.99 eV for F and −2.47 eV for O, in equilibrium with solid BaF₂ from the Materials Project, solid ReO₂ from the Materials Project and solid BaClF from the Materials Project. Where the energy is below zero, the defect would form until it had moved the Fermi level.", "At a charge of 0 the defect can capture a hole from the valence-band top, which frees 2.98 eV. Its luminescence isn't settled, since its levels aren't, so these numbers are only for information. The atoms then move, by 3.8 amu^½ Å in mass-weighted distance, and give 1.00 eV to phonons, so the emission peaks at 1.97 eV. Of that relaxation, 0.27 eV is the correction for the cell's size, mostly for the ions' polarisation beyond it. The motion and its forces are only those within the cell. By the forces that set off that motion, the phonons' mean energy is 72 meV, and so the Huang–Rhys factor is 14. That makes the band 0.63 eV wide at half its height in the cold, and 0.67 eV at 300 K. The two states' parabolas cross 0.97 eV up, which is the classical barrier to capture without light. Any error in HSE06's gap passes into these energies.", "At a charge of 0 and −1 at least one starting structure didn't settle, or rearranged the whole cell, and is left out."], "on_the_method": {"known_error": "Twenty donors' levels were 0.15 eV from measured ones on average, but the seven deeper than 0.1 eV were 0.4 off and the worst 1.4; formation energies were 0.5 eV off for Schottky and Frenkel pairs, nearly all in halides, and a like calculation of neutral oxygen vacancies was 0.8 eV off."}}, "run_times": {"this_property": ["Our DFT code, r²SCAN single point (48 atoms, 3×3×3 k-mesh): 29 s on 4 vCPUs (AMD EPYC 9R45).", "Our DFT code, HSE06 single point with band energies (48 atoms, 12 k-points, bands at 1 k-point): 3.5 min on 32 vCPUs (Intel Xeon).", "Our DFT code, r²SCAN single point with band energies (48 atoms, 36 k-points, bands at 4 k-points): 27 s on 16 vCPUs (Intel Xeon).", "Our DFT code, r²SCAN DFPT Γ-point phonons, permittivity and Born charges with their ground state (48 atoms, 3×3×3 k-mesh, further k-points of its own for the field's response): 11 s on one H100 GPU.", "pydefect, finite-size charge corrections, 8 runs: 3 s each on 4 vCPUs (AMD EPYC), summing to 24 s.", "Its runs, timed or not, include those on the perfect crystal, and any on an element, but not those behind its hull of competing phases."]}}